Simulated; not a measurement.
{"property": "formation energy and charge levels of a defect in a 2D semiconductor or insulator", "host": "monolayer WSe₂ (2H)", "formula": "WSe2", "defect": "Fe on a site of W beside a vacancy on a site of Se", "symbol": "Fe_W–v_Se", "series": ["Atoms on a site of W, beside a vacancy on a site of Se, in monolayer WSe₂, with what is put in changing", "Monolayers with Fe on the site of a cation beside a vacancy on the site of an anion, with the host changing"], "method": "Plane-wave PAW DFT in our DFT code, on a free-standing monolayer that repeats only in its plane, with no symmetry and no vibrations. r²SCAN+rVV10 made 87 rough relaxations in a cell of 48 sites at one k-point, from different sites, remade bonds, random moves and net spins, and from the lowest neutral shapes among 120 relaxations in the learned potential PET-MAD and in another. r²SCAN+rVV10 relaxed the lowest few at each charge in the main cell of 108 sites at Γ, and HSE06, which has no dispersion here, relaxed the lowest few of those, and each charge's shape at the next. r²SCAN+rVV10 also tried HSE06's lowest. rev-vdW-DF2 relaxed only r²SCAN+rVV10's lowest, or failing that HSE06's. Each of these three functionals has its own lattice, which is held. Forces were brought under 0.025 eV/Å. The charges from −2 to +2 were tried. The screened hybrid is a single point on HSE06's structure. It is r²SCAN with a share of exact exchange that follows the sheet's calculated screening, from 6% at short range to 100% at long range. Spin–orbit coupling is only in the values that name it, which are single points with any moment along the normal. Each listed charge's lowest state in the main cell was tested by our DFT code's search for lower electronic states. A charged cell is corrected to a lone defect by our own form of the dielectric-slab correction (after Komsa and others, Phys. Rev. X 4, 031044), with r²SCAN+rVV10's static polarisabilities and the far atoms' potentials.", "lab_check_and_known_error": "This kind missed its lab check for levels, sites and ionisation energies, and passed it for the type of doping. The levels were measured by tunnelling in Mo and W dichalcogenides on substrates, while these sheets are free, and are themselves uncertain by 0.1 to 0.35 eV. With spin–orbit shifts added, HSE06's one-electron levels missed 21 measured depths by 0.30 eV on average (14% of the gap, against a mark of 10%), mostly by being shallower, and ordered 87% of clearly different pairs rightly. Its charge transition levels missed 12 by 0.29 eV (15%), the screened hybrid's by 0.27 (14%), and both ordered only 55% rightly. HSE06 had the measured type of doping in 24 of 26 cases, and the site, shape or spin in 10 of 14, some of them measured on thicker crystals, and two hosts' ionisation energies missed by 3% on average. Before doubtful measurements were set aside those were 25 of 29, 10 of 15 and, for three hosts, 6%. No formation energy was checked against a measurement. In r²SCAN+rVV10, and mostly in Mo and W dichalcogenides, a cell about twice as large moved formation energies and levels by 0.02 eV on average (under 1% of the mean energy or gap), though a shallow carrier's can move by 0.2. In that functional VASP repeated 49 formation energies to 0.02 eV on average (0.7% of their mean size), and 99 levels to under 0.01 eV (0.3% of the gap). In 59 cases from across this kind, a search with three times the starts found an HSE06 state that was over 0.1 eV lower (4% of a typical gap) at 10 of 195 charges, by up to 0.85 eV, though at none in a Mo or W dichalcogenide.", "definitions": "A defect counts as named while its guests stay near their sites and no other atom leaves its own by most of a bond. Other defects of the same atoms, such as swaps, weren't searched in full. Charge transition levels are thermodynamic, between the lowest shapes and spins found at each charge, and include the weakly screened energy of charging a sheet in vacuum. Of the band gaps, only the screened hybrid's and G₀W₀'s have that energy too, so a level just beyond another method's edge (a negative depth) can be inside a free sheet's gap. The screened hybrid's depths can be a few tenths of an eV too large, as its gap is mostly wider than G₀W₀'s and lacks spin–orbit coupling. A substrate or a dielectric would narrow the gap, and make donors and acceptors shallower. A carrier spreads over the cell if its mean weight on the outer half of the atoms is over 60% of that on all. A charge that is only such a carrier isn't counted, and a method that doesn't hold a charge has no value for its levels. A defect that is positive at mid-gap acts as a donor, and one that is negative as an acceptor, while a neutral one may still be a deep trap. There two charges are given where a level lies within 0.1 eV, and a neutral defect's spread carrier counts as given up. The screening length is 2π times the in-plane polarisability. One-electron levels are Kohn–Sham eigenvalues above that method's valence band, aligned by the far atoms with no charge correction. They're among the ten bands on either side of the last filled one, less those that spread over the cell. Without spin or spin–orbit coupling each holds two electrons. HSE06's solid reservoirs have r²SCAN+rVV10's cells, which are scaled to its own minimum unless they hold layers, chains or molecules. In a limit that is rich in one of the host's elements, the monolayer sets the other's, and no further compound is considered. A method in which the monolayer is unstable against its elements has no such limits. Heights count from the bent sheet, and nearest atoms are in Å from the defect's middle, with z along the normal. Moments are Hirshfeld's. A small v is a vacancy.", "notes": ["The functionals differ over magnetic metals, and HSE06 suits them least, so formation energies from metallic Fe are less sure, though the levels don't rest on that. In HSE06, r²SCAN+rVV10 and rev-vdW-DF2 that metal has 2.9, 2.6 and 2.1 μB, and a cohesion of 3.3, 4.9 and 5.0 eV an atom.", "Fe_W–v_Se(+1) has opposed moments in HSE06, which favours them, so it may be a broken-symmetry stand-in for the true spin state. Its largest moment is 2.8 μB there, and 2.1 in r²SCAN+rVV10.", "Fe_W–v_Se(+1) ended with other moments in rev-vdW-DF2 than it started with.", "Fe_W–v_Se(0) is counted, in r²SCAN+rVV10 and the runs that start from it, with a net spin of 0 μB.", "Fe_W–v_Se(0) has opposed moments in HSE06, which favours them, so it may be a broken-symmetry stand-in for the true spin state. Its largest moment is 3.3 μB there, and 1.3 in r²SCAN+rVV10.", "Fe_W–v_Se(0) ended with other moments in rev-vdW-DF2 than it started with.", "Fe_W–v_Se(-1) is counted, in r²SCAN+rVV10 and the runs that start from it, with a net spin of 1 μB.", "In HSE06 the level to the charge +2 lies well inside the valence band, and isn't listed.", "In HSE06 the charge +1 is stable over less than 0.15 eV, which is within the method's error."], "host_values": {"lattice_constants_Å": {"HSE06": [3.287], "r²SCAN+rVV10": [3.299], "rev-vdW-DF2": [3.304]}, "bonds_in_HSE06_Å": {"W–Se": [2.52]}, "band_gap_eV": {"HSE06": 2.08, "screened hybrid": 2.58, "r²SCAN+rVV10": 1.7, "rev-vdW-DF2": 1.6, "r²SCAN+rVV10 with spin–orbit coupling": 1.41, "G₀W₀ from r²SCAN, on HSE06's structure": 2.35}, "valence_band_from_the_vacuum_eV": {"HSE06": -5.47, "screened hybrid": -5.77, "r²SCAN+rVV10": -5.34, "rev-vdW-DF2": -5.31, "r²SCAN+rVV10 with spin–orbit coupling": -5.09}, "static_screening_length_in_r²SCAN+rVV10_Å": 44.1, "formation_energy_eV_per_formula_unit": {"HSE06": -1.94, "r²SCAN+rVV10": -1.62, "rev-vdW-DF2": -1.48}}, "formation_energy_when_neutral_eV": {"caution": "Some of these results are doubtful; see the notes after them.", "from bcc Fe, bcc W and solid Se (P3_121)": {"HSE06": 4.69, "r²SCAN+rVV10": 4.52, "rev-vdW-DF2": 3.78}, "on the two limits": "They are lower bounds, since a guest's own compounds with the host's elements may form first, which can raise them by several eV.", "W-rich, with Fe from bcc Fe": {"HSE06": 3.72, "r²SCAN+rVV10": 3.71, "rev-vdW-DF2": 3.04}, "Se-rich, with Fe from bcc Fe": {"HSE06": 2.74, "r²SCAN+rVV10": 2.9, "rev-vdW-DF2": 2.3}, "notes_on_the_results": {"caution": ["At the charge 0, r²SCAN+rVV10 has another shape or spin than HSE06, and rev-vdW-DF2 starts from that."]}}, "energy_to_part_it_into_its_two_neutral_defects_eV": {"HSE06": 0.89, "r²SCAN+rVV10": 1.05, "rev-vdW-DF2": 1.08}, "charge_with_the_Fermi_level_at_mid_gap": {"HSE06": "0", "screened hybrid": "0", "r²SCAN+rVV10": "0", "rev-vdW-DF2": "0"}, "charges_stable_within_the_gap": {"HSE06": [1, 0, -1], "screened hybrid": [1, 0, -1, -2]}, "charge_transition_levels": [{"transition": "(+1/0)", "caution": "Some of these results are doubtful; see the notes after them.", "from_the_vacuum_eV": {"HSE06": -5.37, "screened hybrid": -5.22, "r²SCAN+rVV10": -5.19, "rev-vdW-DF2": -5.34, "r²SCAN+rVV10 with spin–orbit coupling": -5.16}, "above_the_valence_band_eV": {"HSE06": 0.1, "screened hybrid": 0.54, "r²SCAN+rVV10": 0.15, "rev-vdW-DF2": -0.03, "r²SCAN+rVV10 with spin–orbit coupling": -0.07}, "below_the_conduction_band_eV": {"HSE06": 1.97, "screened hybrid": 2.03, "r²SCAN+rVV10": 1.55, "rev-vdW-DF2": 1.63, "r²SCAN+rVV10 with spin–orbit coupling": 1.49}, "notes_on_the_results": {"caution": ["At the charge 0, r²SCAN+rVV10 has another shape or spin than HSE06, and rev-vdW-DF2 starts from that."]}}, {"transition": "(0/-1)", "from_the_vacuum_eV": {"HSE06": -4.31, "screened hybrid": -4.31, "r²SCAN+rVV10": -4.2, "rev-vdW-DF2": -4.05, "r²SCAN+rVV10 with spin–orbit coupling": -4.18}, "above_the_valence_band_eV": {"HSE06": 1.17, "screened hybrid": 1.45, "r²SCAN+rVV10": 1.15, "rev-vdW-DF2": 1.26, "r²SCAN+rVV10 with spin–orbit coupling": 0.91}, "below_the_conduction_band_eV": {"HSE06": 0.91, "screened hybrid": 1.12, "r²SCAN+rVV10": 0.55, "rev-vdW-DF2": 0.34, "r²SCAN+rVV10 with spin–orbit coupling": 0.51}, "notes_on_the_results": {"caution": ["At the charge 0, r²SCAN+rVV10 has another shape or spin than HSE06, and rev-vdW-DF2 starts from that. At the charge -1, r²SCAN+rVV10 has another shape or spin than HSE06, and rev-vdW-DF2 starts from that."]}}, {"transition": "(-1/-2)", "caution": "Some of these results are doubtful; see the notes after them.", "from_the_vacuum_eV": {"HSE06": -3.37, "screened hybrid": -3.36, "r²SCAN+rVV10": -3.34, "rev-vdW-DF2": -2.89, "r²SCAN+rVV10 with spin–orbit coupling": -3.33}, "above_the_valence_band_eV": {"HSE06": 2.11, "screened hybrid": 2.41, "r²SCAN+rVV10": 2.01, "rev-vdW-DF2": 2.42, "r²SCAN+rVV10 with spin–orbit coupling": 1.76}, "below_the_conduction_band_eV": {"HSE06": -0.03, "screened hybrid": 0.17, "r²SCAN+rVV10": -0.3, "rev-vdW-DF2": -0.82, "r²SCAN+rVV10 with spin–orbit coupling": -0.34}, "notes_on_the_results": {"caution": ["At the charge -1, r²SCAN+rVV10 has another shape or spin than HSE06, and rev-vdW-DF2 starts from that."]}}], "agreement_of_the_methods": "HSE06, r²SCAN+rVV10 and rev-vdW-DF2 agree on the sign of the formation energy from the elements, and span 0.91 eV, or 19% of the largest. HSE06, screened hybrid, r²SCAN+rVV10 and rev-vdW-DF2 agree on its charge at mid-gap. From the vacuum, the 4 functionals' (+1/0) levels span 0.18 eV, or 9% of HSE06's gap. From the vacuum, the 4 functionals' (0/-1) levels span 0.26 eV, or 13% of HSE06's gap. From the vacuum, the 4 functionals' (-1/-2) levels span 0.48 eV, or 23% of HSE06's gap.", "states": [{"charge": 1, "method": "HSE06", "net_spin_μB": 1, "structure": "One Fe lies 0.10 Å along the normal and 0.08 Å sideways from a site of W, with 5 Se at 2.42 (×4) and 2.45 Å and 6 W at 3.25 (×2), 3.29 (×2) and 3.35 (×2) Å. A site of Se is empty, and around it W–W is 3.09 Å, against 3.29 Å in the perfect sheet. The two sites are 2.52 Å apart.", "largest_moments_μB": ["Fe 2.76", "W -0.27", "W -0.27", "W -0.14", "W -0.14", "W -0.13", "W -0.13"], "Bader_charges_e": ["Fe +0.72"], "one_electron_levels_in_the_gap_eV": {"HSE06": ["0.84: up, empty, 57% on Se, 30% on W, 13% on Fe", "0.94 (×2): up, empty, 47% on W, 44% on Se, 8% on Fe", "1.36: up, empty, 60% on W, 34% on Se, 6% on Fe", "1.49 (×2): down, empty, 46% on W, 28% on Fe, 26% on Se", "1.83: down, empty, 40% on W, 39% on Fe, 21% on Se"], "r²SCAN+rVV10 with spin–orbit coupling": ["0.36: empty", "0.49: empty", "0.61: empty", "0.66: empty", "0.71: empty", "0.81: empty", "0.99: empty", "1.31 (×2): empty", "1.36: empty"]}, "charge_correction_eV": 0.73, "nearest_atoms": ["Fe 0.00 -0.99 -0.16", "Se 1.57 -1.77 1.52", "Se -1.57 -1.77 1.52", "Se 1.64 -1.89 -1.72", "Se -1.64 -1.89 -1.72", "Se 0.00 0.91 -1.71", "W -1.54 1.99 -0.14", "W 1.54 1.99 -0.14", "Se -3.15 1.01 1.57", "Se 3.15 1.01 1.57", "Se 1.58 3.78 1.61", "Se -1.58 3.78 1.61", "W 1.67 -3.78 -0.04", "W -1.67 -3.78 -0.04", "W 3.29 -0.89 -0.07", "W -3.29 -0.89 -0.07"], "next_states_found": [{"higher_by_eV": {"HSE06": 0.05}, "net_spin_μB": 1, "structure": "One Fe lies 0.15 Å along the normal and 0.31 Å sideways from a site of W, with 5 Se at 2.40 (×4) and 2.47 Å and 4 W at 3.07 (×2) and 3.33 (×2) Å. A site of Se is empty, and around it W–W is 3.24 Å, against 3.29 Å in the perfect sheet. The two sites are 2.52 Å apart. Its moments are opposed (a broken-symmetry state), so this isn't a true gap between multiplets."}, {"higher_by_eV": {"HSE06": 0.24}, "net_spin_μB": 3, "structure": "One Fe lies 0.12 Å along the normal and 0.40 Å sideways from a site of W, with 5 Se at 2.39 (×3), 2.41 and 2.48 Å and 4 W at 3.00, 3.02 and 3.34 (×2) Å. A site of Se is empty, and around it W–W is 3.37 Å, against 3.29 Å in the perfect sheet. The two sites are 2.52 Å apart."}]}, {"charge": 0, "method": "HSE06", "net_spin_μB": 2, "structure": "One Fe lies 0.09 Å along the normal and 0.05 Å sideways from a site of W, with 5 Se at 2.41, 2.52 (×2) and 2.54 (×2) Å and 6 W at 3.22 (×2), 3.31 (×2) and 3.35 (×2) Å. A site of Se is empty, and around it W–W is 3.05 Å, against 3.29 Å in the perfect sheet. The two sites are 2.52 Å apart.", "largest_moments_μB": ["Fe 3.31", "W -0.30", "W -0.30", "W -0.22", "W -0.22", "W -0.16", "W -0.15"], "Bader_charges_e": ["Fe +0.88"], "one_electron_levels_in_the_gap_eV": {"HSE06": ["0.02: up, filled, 69% on W, 29% on Se", "0.17: up, filled, 81% on Se, 11% on Fe, 9% on W", "1.10 (×2): up, empty, 58% on W, 38% on Se", "1.53: up, empty, 61% on W, 34% on Se, 5% on Fe", "1.77: down, empty, 54% on W, 26% on Se, 20% on Fe", "1.82: down, empty, 51% on W, 27% on Se, 23% on Fe"], "r²SCAN+rVV10 with spin–orbit coupling": ["0.07: filled", "0.63: empty", "0.88: empty", "1.02: empty", "1.10: empty", "1.21: empty", "1.32: empty", "1.41: empty"]}, "nearest_atoms": ["Fe 0.00 -0.92 -0.16", "Se -1.61 -1.84 1.54", "Se 1.61 -1.84 1.54", "Se 0.00 0.87 -1.77", "Se 1.69 -1.96 -1.75", "Se -1.69 -1.96 -1.75", "W -1.52 1.92 -0.14", "W 1.52 1.92 -0.14", "Se 3.15 0.94 1.57", "Se -3.15 0.94 1.57", "Se -1.57 3.71 1.61", "Se 1.57 3.71 1.61", "W 3.30 -0.97 -0.07", "W -3.31 -0.97 -0.07", "W 1.68 -3.82 -0.05", "W -1.68 -3.83 -0.05"], "next_states_found": [{"higher_by_eV": {"HSE06": 0.56}, "net_spin_μB": 4, "structure": "One Fe lies 0.10 Å along the normal and 0.33 Å sideways from a site of W, with 5 Se at 2.39 (×3), 2.41 and 2.51 Å and 4 W at 3.08 (×2) and 3.30 (×2) Å. A site of Se is empty, and around it W–W is 3.33 Å, against 3.29 Å in the perfect sheet. The two sites are 2.52 Å apart."}, {"higher_by_eV": {"HSE06": 0.68}, "net_spin_μB": 0, "structure": "One Fe lies 0.19 Å along the normal and 0.18 Å sideways from a site of W, with 5 Se at 2.34 (×2) and 2.38 (×3) Å and 6 W at 3.12 (×2), 3.27 (×2) and 3.42 (×2) Å. A site of Se is empty, and around it W–W is 3.03 Å, against 3.29 Å in the perfect sheet. The two sites are 2.52 Å apart."}]}, {"charge": -1, "method": "HSE06", "net_spin_μB": 3, "structure": "One Fe lies 0.08 Å along the normal and 0.16 Å sideways from a site of W, with 5 Se at 2.43, 2.52 (×2) and 2.56 (×2) Å and 6 W at 3.14 (×2), 3.29 (×2) and 3.44 (×2) Å. A site of Se is empty, and around it W–W is 3.01 Å, against 3.29 Å in the perfect sheet. The two sites are 2.52 Å apart.", "largest_moments_μB": ["Fe 3.38", "W -0.23", "W -0.23", "W -0.14", "W -0.14", "Se 0.11", "Se 0.11"], "Bader_charges_e": ["Fe +0.90"], "one_electron_levels_in_the_gap_eV": {"HSE06": ["0.05: up, filled, 68% on W, 29% on Se", "0.36: up, filled, 81% on Se, 10% on Fe, 8% on W", "0.55: up, filled, 58% on W, 38% on Se", "1.31: up, empty, 59% on W, 38% on Se", "1.54: up, empty, 58% on W, 36% on Se, 6% on Fe", "0.26: down, filled, 59% on W, 29% on Se, 12% on Fe", "1.87: down, empty, 58% on W, 27% on Se, 16% on Fe", "1.95: down, empty, 56% on W, 29% on Se, 16% on Fe"], "r²SCAN+rVV10 with spin–orbit coupling": ["0.08: filled", "0.16: filled", "0.33: filled", "0.51: filled", "1.08: empty", "1.19: empty", "1.33: empty", "1.37: empty"]}, "charge_correction_eV": 0.76, "nearest_atoms": ["Fe 0.00 -0.87 -0.16", "Se 1.57 -1.89 1.52", "Se -1.57 -1.89 1.52", "Se 0.00 0.89 -1.83", "Se -1.65 -2.01 -1.75", "Se 1.66 -2.01 -1.75", "W -1.50 1.89 -0.16", "W 1.51 1.89 -0.16", "Se 3.12 0.88 1.55", "Se -3.12 0.88 1.55", "Se -1.57 3.67 1.60", "Se 1.57 3.67 1.60", "W 3.28 -1.04 -0.08", "W -3.28 -1.04 -0.08", "W 1.62 -3.91 -0.04", "W -1.62 -3.91 -0.04"], "next_states_found": [{"higher_by_eV": {"HSE06": 0.03}, "net_spin_μB": 3, "structure": "One Fe lies 0.08 Å along the normal from a site of W, with 5 Se at 2.41, 2.51 (×2) and 2.53 (×2) Å and 6 W at 3.27 (×2), 3.29 (×2) and 3.32 (×2) Å. A site of Se is empty, and around it W–W is 3.14 Å, against 3.29 Å in the perfect sheet. The two sites are 2.52 Å apart."}, {"higher_by_eV": {"HSE06": 0.27}, "net_spin_μB": 1, "structure": "One Fe lies 0.15 Å along the normal and 0.30 Å sideways from a site of W, with 5 Se at 2.38 (×4) and 2.46 Å and 4 W at 3.08 (×2) and 3.34 (×2) Å. A site of Se is empty, and around it W–W is 3.16 Å, against 3.29 Å in the perfect sheet. The two sites are 2.52 Å apart. Its moments are opposed (a broken-symmetry state), so this isn't a true gap between multiplets."}]}, {"charge": -2, "method": "HSE06", "net_spin_μB": 4, "structure": "One Fe lies 0.07 Å along the normal and 0.09 Å sideways from a site of W, with 5 Se at 2.42, 2.51 (×2) and 2.55 (×2) Å and 6 W at 3.19 (×2), 3.30 (×2) and 3.39 (×2) Å. A site of Se is empty, and around it W–W is 3.09 Å, against 3.29 Å in the perfect sheet. The two sites are 2.52 Å apart.", "largest_moments_μB": ["Fe 3.44", "Se 0.13", "Se 0.13", "W -0.12", "W -0.12", "W 0.10", "W 0.10"], "Bader_charges_e": ["Fe +0.94"], "one_electron_levels_in_the_gap_eV": {"HSE06": ["0.09: up, filled, 69% on W, 29% on Se", "0.49: up, filled, 81% on Se, 11% on Fe, 9% on W", "0.76: up, filled, 57% on W, 39% on Se, 5% on Fe", "0.86: up, filled, 59% on W, 38% on Se", "1.70: up, empty, 58% on W, 36% on Se, 5% on Fe", "0.14: down, filled, 68% on W, 27% on Se, 5% on Fe", "0.26: down, filled, 55% on W, 27% on Se, 19% on Fe", "0.43: down, filled, 54% on W, 30% on Se, 15% on Fe"], "r²SCAN+rVV10 with spin–orbit coupling": ["0.06: filled", "0.29: filled", "0.52: filled", "0.57: filled", "0.71: filled", "1.15: empty"]}, "charge_correction_eV": 3.02, "nearest_atoms": ["Fe 0.00 -0.91 -0.15", "Se 1.60 -1.87 1.54", "Se -1.60 -1.87 1.54", "Se 0.00 0.88 -1.79", "Se 1.67 -1.99 -1.75", "Se -1.67 -1.98 -1.75", "W -1.55 1.89 -0.17", "W 1.55 1.89 -0.17", "Se 3.15 0.92 1.56", "Se -3.15 0.92 1.56", "Se -1.58 3.69 1.59", "Se 1.58 3.69 1.59", "W 3.30 -0.98 -0.08", "W -3.30 -0.98 -0.08", "W -1.65 -3.87 -0.03", "W 1.65 -3.87 -0.03"], "next_states_found": [{"higher_by_eV": {"HSE06": 0.4}, "net_spin_μB": 2, "structure": "One Fe lies 0.14 Å along the normal and 0.22 Å sideways from a site of W, with 5 Se at 2.40 (×4) and 2.51 Å and 6 W at 3.17 (×2), 3.30, 3.33, 3.48 and 3.50 Å. A site of Se is empty, and around it W–W is 3.10 Å, against 3.29 Å in the perfect sheet. The two sites are 2.52 Å apart."}]}], "lowest_neutral_shapes_of_the_search": [{"method": "r²SCAN+rVV10, roughly, in the small cell", "above_the_lowest_eV": 0.0, "net_spin_μB": 2, "structure": "One Fe lies 0.08 Å along the normal and 0.06 Å sideways from a site of W, with 5 Se at 2.42 (×4) and 2.44 Å and 6 W at 3.23 (×2), 3.29 (×2) and 3.39 (×2) Å. A site of Se is empty, and around it W–W is 3.07 Å, against 3.30 Å in the perfect sheet. The two sites are 2.52 Å apart."}, {"method": "r²SCAN+rVV10, roughly, in the small cell", "above_the_lowest_eV": 0.37, "net_spin_μB": 4, "structure": "One Fe lies 0.12 Å along the normal and 0.39 Å sideways from a site of W, with 5 Se at 2.38 (×4) and 2.46 Å and 4 W at 3.02 (×2) and 3.34 (×2) Å. A site of Se is empty, and around it W–W is 3.37 Å, against 3.30 Å in the perfect sheet. The two sites are 2.52 Å apart."}], "run_times": ["r²SCAN+rVV10 single point in our DFT code (48 atoms): 18 s on 4 vCPUs (AMD EPYC).", "r²SCAN+rVV10 rough relaxations of the search, up to eight in turn, in our DFT code, 23 runs (47 atoms): 58 to 3,053 s each on 4 vCPUs (AMD EPYC, Intel Xeon).", "relaxations with a learned potential, and not DFT (47 atoms): 9 s on one shared H100.", "relaxations with the learned potential PET-MAD, and not DFT (47 atoms): 73 s on 16 vCPUs (Intel Xeon).", "r²SCAN+rVV10 single point in our DFT code, 7 runs (107 to 108 atoms): 47 to 326 s each on 16 vCPUs (AMD EPYC, Intel Xeon).", "r²SCAN+rVV10 relaxation in our DFT code, 17 runs (107 atoms): 115 to 580 s each on 16 vCPUs (AMD EPYC, Intel Xeon, Intel Xeon 6975P-C, Intel Xeon Platinum 8375C, Intel Xeon Platinum 8488C).", "HSE06 single point in our DFT code (108 atoms): 14 s on one H200.", "HSE06 relaxation in our DFT code, 18 runs (107 atoms): 350 to 2,462 s each on 16 vCPUs (AMD EPYC, AMD EPYC 9755, Intel Xeon).", "HSE06 search for a lower electronic state in our DFT code, 6 runs (107 atoms): 54 to 79 s each on one H100.", "r²SCAN+rVV10 search for a lower electronic state in our DFT code, 6 runs (107 atoms): 401 to 1,850 s each on 16 vCPUs (AMD EPYC, Intel Xeon).", "screened hybrid single point in our DFT code (108 atoms): 36 s on one H200.", "screened hybrid single point with a search for a lower electronic state in our DFT code, 5 runs (107 atoms): 134 to 192 s each on one H100.", "rev-vdW-DF2 single point in our DFT code (108 atoms): 27 s on 16 vCPUs (AMD EPYC).", "rev-vdW-DF2 relaxation with a search for a lower electronic state in our DFT code, 5 runs (107 atoms): 198 to 604 s each on 16 vCPUs (AMD EPYC, Intel Xeon).", "r²SCAN+rVV10 spin–orbit single point in our DFT code (108 atoms): 15 s on one H200.", "r²SCAN+rVV10 spin–orbit single point with a search for a lower electronic state in our DFT code, 5 runs (107 atoms): 50 to 85 s each on one H100."]}